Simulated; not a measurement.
{"formula": "BaInP", "space_group": "Pnma", "property": "phonon spectrum", "method": {"name": "harmonic phonons by finite displacements in r²SCAN+rVV10", "program": "The DFT code for the forces and phonopy 4.13 for the interpolation, with our own scripts for the force constants and sums", "known_error": "In our tests on crystals that r²SCAN makes metals without moments, the entropy at 298 K was typically 2% from the measured one and at worst 13% too low (13 crystals), the highest optical frequency at Γ, without any longitudinal shift, typically 4% and at worst 14% (14), and the zone's boundary wasn't tested."}, "notes": ["The force constants are from frozen waves at 8 distinct wavevectors, on a superlattice that is at least 10 Å across.", "The electrons are smeared by 0.15 eV, which weakens any anomaly that comes from the Fermi surface.", "The sums over the modes are given whether or not the crystal survives to each temperature, and leave out anharmonicity, thermal expansion and the electrons' part.", "The k-points can move a metal's low modes far: in our tests a denser mesh raised one by half in one metal, and made a large imaginary one real in another.", "An instability that the Fermi surface causes between the calculated wavevectors could be missed, as could a weak one to a uniform strain.", "The Debye temperature is that of a Debye spectrum with the same mean frequency, and can lie far from the usual one, which rests on the sound waves.", "The dispersion's lines are in the reciprocal axes of the conventional cell, and run from Γ up to the wave that doubles the primitive cell. A point with * is interpolated, which is least sure for the lowest branches, and can make a real mode imaginary.", "Wavevectors q are in the reciprocal axes of the conventional cell."], "caution": "Some of these results are doubtful; see the notes after them.", "structure": {"cell": {"a": 7.649, "b": 5.006, "c": 9.375}, "sites": [["Ba", "4c", 0.1314, 0.25, 0.1604], ["In", "4c", 0.4916, 0.25, 0.9206], ["P", "4c", 0.1582, 0.25, 0.821]], "relaxed_in": "r²SCAN+rVV10", "starting_structure": "a calculated one from the Alexandria database"}, "values": {"has_imaginary_modes": false, "highest_frequency_cm-1": 309, "optical_frequencies_at_gamma_cm-1": [53, 56, 61, 63, 65, 82, 82, 84, 86, 87, 88, 90, 91, 99, 116, 118, 125, 130, 142, 143, 144, 150, 151, 161, 166, 181, 183, 225, 238, 281, 286, 291, 305], "frequencies_at_zone_boundary_cm-1": {"q = (0, 0, 1/2)": [37, 37, 40, 40, 61, 61, 62, 62, 79, 79, 84, 84, 88, 88, 91, 91, 98, 98, 119, 119, 142, 142, 146, 146, 149, 149, 163, 163, 181, 181, 238, 238, 286, 286, 305, 305], "q = (1/2, 0, 0)": [43, 43, 46, 46, 68, 68, 70, 70, 74, 74, 75, 75, 84, 84, 88, 88, 105, 105, 119, 119, 136, 136, 148, 148, 150, 150, 163, 163, 207, 207, 221, 221, 285, 285, 303, 303], "q = (1/2, 0, 1/2)": [45, 45, 55, 55, 59, 59, 65, 65, 77, 77, 85, 85, 87, 87, 97, 97, 99, 99, 103, 103, 140, 140, 148, 148, 151, 151, 163, 163, 207, 207, 220, 220, 282, 282, 305, 305], "q = (0, 1/2, 1/2)": [54, 54, 66, 66, 68, 68, 76, 76, 76, 76, 79, 79, 88, 88, 93, 93, 121, 121, 128, 128, 132, 132, 145, 145, 160, 160, 177, 177, 191, 191, 220, 220, 281, 281, 296, 296], "q = (1/2, 1/2, 1/2)": [62, 62, 62, 62, 69, 69, 69, 69, 80, 80, 80, 80, 90, 90, 90, 90, 120, 120, 120, 120, 140, 140, 140, 140, 168, 168, 168, 168, 206, 206, 206, 206, 291, 291, 291, 291], "q = (1/2, 1/2, 0)": [63, 63, 63, 63, 70, 70, 70, 70, 77, 77, 77, 77, 92, 92, 92, 92, 112, 112, 112, 112, 146, 146, 146, 146, 167, 167, 167, 167, 206, 206, 206, 206, 289, 289, 289, 289], "q = (0, 1/2, 0)": [64, 64, 65, 65, 71, 71, 73, 73, 78, 78, 82, 82, 91, 91, 94, 94, 112, 112, 112, 112, 143, 143, 144, 144, 160, 160, 181, 181, 192, 192, 219, 219, 282, 282, 295, 295]}, "dispersion_cm-1": {"(ζ, 0, 0)": {"ζ = 0": [0, 0, 0, 53, 56, 61, 63, 65, 82, 82, 84, 86, 87, 88, 90, 91, 99, 116, 118, 125, 130, 142, 143, 144, 150, 151, 161, 166, 181, 183, 225, 238, 281, 287, 291, 305], "ζ = 1/4*": [25, 25, 40, 51, 56, 61, 67, 72, 76, 77, 79, 81, 85, 86, 90, 99, 100, 107, 117, 124, 131, 141, 145, 146, 150, 151, 161, 165, 187, 200, 221, 234, 283, 286, 291, 308], "ζ = 1/2": [43, 43, 46, 46, 68, 68, 70, 70, 74, 74, 75, 75, 84, 84, 88, 88, 105, 105, 119, 119, 136, 136, 148, 148, 150, 150, 163, 163, 207, 207, 221, 221, 285, 285, 303, 303]}, "(0, ζ, 0)": {"ζ = 0": [0, 0, 0, 53, 56, 61, 63, 65, 82, 82, 84, 86, 87, 88, 90, 91, 99, 116, 118, 125, 130, 142, 143, 144, 150, 151, 161, 166, 181, 183, 225, 238, 281, 287, 291, 305], "ζ = 1/4*": [38, 40, 63, 63, 67, 67, 74, 74, 74, 75, 82, 82, 89, 92, 92, 95, 96, 112, 119, 120, 131, 140, 152, 155, 156, 160, 164, 165, 186, 187, 221, 230, 280, 288, 289, 302], "ζ = 1/2": [64, 64, 65, 65, 71, 71, 73, 73, 78, 78, 82, 82, 91, 91, 94, 94, 112, 112, 112, 112, 143, 143, 144, 144, 160, 160, 181, 181, 192, 192, 219, 219, 282, 282, 295, 295]}, "(0, 0, ζ)": {"ζ = 0": [0, 0, 0, 53, 56, 61, 63, 65, 82, 82, 84, 86, 87, 88, 90, 91, 99, 116, 118, 125, 130, 142, 143, 144, 150, 151, 161, 166, 181, 183, 225, 238, 281, 287, 291, 305], "ζ = 1/4*": [20, 21, 35, 49, 55, 58, 63, 66, 80, 83, 84, 87, 87, 88, 89, 96, 96, 102, 118, 124, 138, 142, 145, 145, 150, 150, 161, 165, 181, 183, 231, 239, 282, 288, 295, 308], "ζ = 1/2": [37, 37, 40, 40, 61, 61, 62, 62, 79, 79, 84, 84, 88, 88, 91, 91, 98, 98, 119, 119, 142, 142, 146, 146, 149, 149, 163, 163, 181, 181, 238, 238, 286, 286, 305, 305]}}, "density_of_states": {"bin_width_cm-1": 20, "percent_of_modes": [0, 2, 7, 19, 19, 8, 6, 12, 6, 4, 4, 3, 0, 0, 9, 2]}, "mean_frequency_cm-1": 134, "mean_frequency_by_element_cm-1": {"Ba": 85, "In": 110, "P": 207}, "debye_temperature_of_the_mean_frequency_K": 257, "widest_gap_cm-1": 41, "branch_groups": [{"branches": 32, "range_cm-1": [0, 239], "kinetic_energy_percent": {"Ba": 37, "In": 36, "P": 26}}, {"branches": 4, "range_cm-1": [280, 309], "kinetic_energy_percent": {"P": 91}}], "zero_point_energy_meV_per_atom": 24.9, "vibrational_free_energy_meV_per_atom": {"50 K": 24, "100 K": 18, "200 K": -7, "298 K": -43, "600 K": -198, "1000 K": -462}, "vibrational_entropy_J_per_K_mol_atoms": {"50 K": 6.1, "100 K": 16.2, "200 K": 30.6, "298 K": 39.9, "600 K": 57.0, "1000 K": 69.6}, "isochoric_heat_capacity_J_per_K_mol_atoms": {"50 K": 10.7, "100 K": 18.2, "200 K": 22.7, "298 K": 23.9, "600 K": 24.7, "1000 K": 24.8}, "isochoric_specific_heat_at_298_K_J_per_g_K": 0.253, "mean_on_site_force_constant_N_per_m": {"Ba": 65, "In": 98, "P": 87}, "rms_displacement_along_one_axis_at_298_K_Å": {"Ba": 0.103, "In": 0.1, "P": 0.104}, "rms_displacement_along_one_axis_at_0_K_Å": {"Ba": 0.04, "In": 0.04, "P": 0.056}, "rms_displacement_by_axis_at_298_K_Å": {"Ba": {"a": 0.101, "b": 0.103, "c": 0.105}, "In": {"a": 0.103, "b": 0.102, "c": 0.094}, "P": {"a": 0.094, "b": 0.119, "c": 0.096}}}, "ground_state": {"method": "r²SCAN+rVV10", "program": "dft", "energy_above_hull_meV_per_atom": 0, "magnetic_order": "none"}, "notes_on_the_results": {"notes": ["The zone's boundary is listed only where a wave doubles the cell. The softest mode there has 48% of its kinetic energy on Ba, 42% on In and 10% on P, and moves the atoms mostly along b.", "It's calculated as a metal, without LO–TO splitting, so if the real crystal has a gap, the top of each band of modes may be too low."]}, "run_times": {"this_property": ["r²SCAN+rVV10 single point, 51 runs: from 12 s (12 atoms, 192 k-points) to 63 s (24 atoms, 96 k-points) on 16 vCPUs (AMD EPYC), summing to 37 min.", "phonopy, phonon spectrum and thermal properties from given force constants (12 atoms): 1 s on 4 vCPUs (Intel Xeon).", "phonopy, phonon density of states from given force constants (12 atoms): 1 s on 4 vCPUs (Intel Xeon).", "phonopy, phonon dispersion from given force constants (12 atoms): 1 s on 4 vCPUs (Intel Xeon).", "Together these used 10 vCPU-hours."]}}